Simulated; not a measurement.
{"title": "Diffusion of Sn through Ti₃SiC₂, by Si vacancies", "series": ["Guests in Ti₃SiC₂, on the Si site", "Sn in conducting carbides, on a non-metal's site"], "method": "Plane-wave PAW DFT in our DFT code, in a neutral periodic cell of the ideal crystal, of fixed size, at 0 K, with no zero-point energy or spin–orbit coupling. The learned potential PET-OMat-S 1.0 proposed starting structures, and gives none of the values. r²SCAN relaxed them with quicker settings: a 2×2×2 k-mesh, a smearing of 0.2 eV, coarser grids, larger cores for a host's late metals, and plane waves that fade out around 390 eV. r²SCAN's energies are single points at those structures, on a 6×6×4 mesh (interpolated from a coarser one) with that cutoff at 390 eV and a search for lower electronic and magnetic states, and are extrapolated from a smearing of 0.1 eV to none. PBEsol, RPBE and optB86b-vdW gave single points on the coarse mesh, with spin only where r²SCAN has moments and with those structures stretched to each one's own lattice, and take r²SCAN's correction for the mesh.", "search": "The potential found 7 forms and tried 42 paths between them. r²SCAN then made 7 relaxations, screened the saddles that could matter by single points, and made 4 climbing-image elastic bands, from bent starts. No saddle's vibrations were calculated. The search allows one vacancy, within 6.1 Å of the guest, and at most one host atom on a wrong site, so it leaves out clusters of vacancies. This is diffusion through the perfect lattice, while in a real film grain boundaries are often much faster.", "definitions": "The migration barrier is the highest saddle of the lowest path found on which the guest can travel without end, over the defect's lowest form. The pair has to travel as a whole, so the vacancy must also get round the guest, or leave it and come back. A binding energy is positive where the two attract. The activation energies are the highest saddle over the lone guest on its site, with and without the cost of making the vacancy, and hold at low temperature while few guests are paired. But where a vacancy costs less than the binding energy, most guests on these sites are paired in equilibrium, so the one with equilibrium vacancies counts from the pair, and equals the migration barrier. Clusters aren't allowed for. A guest that prefers another sort of site has to pay that difference too. A removed host atom joins its own pure element (hexagonal close-packed Ti; diamond-cubic Si; diamond), so energies for different sites aren't for one equilibrium. A relaxation volume is by how much the defect would swell the crystal at a fixed shape (which the bulk modulus also assumes), and directions are on the conventional cell's three axes.", "known_errors": "Against measurements, the main method's activation energies with equilibrium vacancies, taken at a pure element's chemical potential or midway between the two and not at these records' narrower limits, were 51% off on average (2.25 eV, and at worst 101% too high, for Mo in MoSi₂) for 10 cases in TiC, ZrC, NbC, NiAl, MoSi₂, TiSi₂, CoSi₂ and TiN, and 9 were too high. That misses our mark for the values. The other functionals erred alike. The cell's size and the search's limits explain a part. The rest, which wasn't tested, is probably that real samples are off stoichiometry, and diffuse by clusters of defects or along boundaries. So diffusion in a real film may be many decades faster. The barrier wasn't checked apart from the other terms. In tests, a final mesh 1.6 times as dense moved 9 barriers by 0.01 eV on average (0.4% of their size, and 0.03 eV at most), and 21 vacancies' formation energies by 0.03 eV on average (1.4% of their size, and 0.13 eV at most). Cells of twice the size moved 14 barriers by 0.09 eV on average (3.0% of their size, and 0.39 eV at most), and 12 vacancies' formation energies by 0.07 eV on average (2.3% of their size, and 0.29 eV at most). VASP in our DFT code's place moved 7 barriers by 0.01 eV on average (0.3% of their size, and 0.02 eV at most), and 4 vacancies' formation energies by 0.01 eV on average (0.3% of their size, and 0.02 eV at most). The search can miss a lower path or form. Of 53 routes that a test searched again, twice as hard and with other potentials, 4 ended with a saddle or a resting form over 0.1 eV lower, and 2 with one that much higher, by up to 23% of the barrier. Binding energies are less sure in proportion. The denser mesh moved 7 of them by 0.03 eV on average (9% of their size, and 0.06 eV at most), and the larger cells moved 10 by 0.04 eV (10%, and 0.14 eV at most).", "host": {"name": "Ti₃SiC₂", "structure": "layered MAX phase", "space_group": "P6_3/mmc (194)", "r²SCAN lattice constants, Å": [3.067, 3.067, 17.681], "r²SCAN bulk modulus, GPa": 193, "supercell": "192 sites, at least 12.27 Å from their images", "formation energy, eV per atom": {"r²SCAN": -0.97, "PBEsol": -0.93, "RPBE": -0.86, "optB86b-vdW": -0.93}, "r²SCAN mean Bader charges, e": {"Ti": 1.62, "Si": -1.04, "C": -1.92}}, "values": {"migration barrier, eV": {"r²SCAN": 0.8, "PBEsol": 0.89, "RPBE": 0.81, "optB86b-vdW": 0.85}, "vacancy's formation energy, eV": {"against pure Si": {"r²SCAN": 2.04, "PBEsol": 2.48, "RPBE": 1.96, "optB86b-vdW": 2.3}}, "activation energy with equilibrium vacancies, eV": {"against pure Si": {"r²SCAN": 2.84, "PBEsol": 3.35, "RPBE": 2.76, "optB86b-vdW": 3.13}}, "binding energy of the lowest pair, eV": {"r²SCAN": 0.0, "PBEsol": 0.02, "RPBE": 0.01, "optB86b-vdW": 0.02}, "activation energy at a fixed concentration of vacancies, eV": {"r²SCAN": 0.8, "PBEsol": 0.87, "RPBE": 0.8, "optB86b-vdW": 0.83}, "r²SCAN binding energy of a pair 5.31 Å apart, partly with the quicker settings, eV": -0.01, "the path's highest hop that moves the guest": {"in which": "the guest moves 2.86 Å", "its top over the lowest pair, eV": {"r²SCAN": 0.8, "PBEsol": 0.89, "RPBE": 0.81, "optB86b-vdW": 0.85}}, "directions": "That barrier is for travel within the (0 0 1) plane or any equivalent. No way in all three dimensions was established. A vacancy that goes further than 6.1 Å from the guest wasn't tried, and might open more directions at that barrier.", "agreement": "r²SCAN, PBEsol, RPBE and optB86b-vdW put the migration barrier from 0.80 to 0.89 eV, a spread of 11% of r²SCAN's value."}, "rates": {"about": "Each is log₁₀ of a rate in s⁻¹, as ν exp(−E/kT) with that functional's energy. ν is 2 THz, the frequency in a sine-shaped well of the limiting hop's r²SCAN height, length and mass. That leaves out the entropy and the number of equivalent hops, which can add two or more decades, and an error of 0.1 eV is 0.75 decades at 400 °C.", "one pair's passages over the highest saddle": {"100 °C": {"r²SCAN": 1.5, "PBEsol": 0.3, "RPBE": 1.4, "optB86b-vdW": 0.8}, "400 °C": {"r²SCAN": 6.3, "PBEsol": 5.6, "RPBE": 6.3, "optB86b-vdW": 5.9}, "800 °C": {"r²SCAN": 8.6, "PBEsol": 8.1, "RPBE": 8.5, "optB86b-vdW": 8.3}}}, "the lowest form, in r²SCAN": {"form": "The guest is on a site of Si, 0.11 Å from its centre. Empty site: Si (3.0 Å from the guest).", "guest's nearest atoms' distances, Å": {"Ti": [2.72, 2.72, 2.77, 2.77, 2.81, 2.81], "Si": [2.98, 3.12, 3.13, 3.15, 3.19]}, "guest's Bader charge, e": -0.83, "guest's Bader volume, Å³": 25.1, "guest's moment, μB": 0.0, "relaxation volume, Å³": 8.0, "atoms around the guest (x y z from it, Å)": "Ti -0.07 -1.69 2.12; Ti -0.07 -1.69 -2.12; Ti 1.53 1.00 -2.08; Ti 1.53 1.00 2.08; Ti -1.59 1.01 2.08; Ti -1.60 1.01 -2.08; Si -1.49 -2.58 0.00; Si 3.12 0.02 0.00; Si -3.12 0.13 0.00; Si 1.55 2.74 0.00; Si -1.60 2.76 0.00"}, "the highest saddle, in r²SCAN": {"on a hop in which": "the guest moves 2.86 Å", "guest's nearest atoms' distances, Å": {"Ti": [2.58, 2.58, 2.93, 2.93, 2.93, 2.94], "Si": [2.61, 2.92], "C": [3.26, 3.26]}, "guest's Bader charge, e": -0.98, "guest's Bader volume, Å³": 28.2, "guest's moment, μB": 0.03, "relaxation volume, Å³": 9.9, "atoms around the guest (x y z from it, Å)": "Ti -1.12 -0.64 2.23; Ti -1.12 -0.64 -2.23; Si 2.27 1.29 0.00; Si -2.54 -1.45 0.00; Ti 2.01 -0.57 2.06; Ti 2.01 -0.57 -2.06; Ti 0.50 2.03 2.05; Ti 0.50 2.03 -2.06; C 0.48 0.28 3.21; C 0.48 0.28 -3.21"}, "path": {"about": "Energies here are r²SCAN's with the quicker settings, over form A, which is the lowest with the final ones. These hops can be repeated without end, and each round advances the guest by 2.66 Å along [2 1 0] on average.", "forms": {"A": {"energy, eV": 0.0, "form": "The guest is on a site of Si, 0.11 Å from its centre. Empty site: Si (3.0 Å from the guest)."}, "B": {"energy, eV": 0.02, "form": "The guest is on a site of Si, 0.01 Å from its centre. Empty site: Si (5.3 Å from the guest)."}}, "hops": [{"from": "A", "to": "B", "in which": "an atom of Si moves 2.95 Å", "top, eV": 0.62}, {"from": "B", "to": "A", "in which": "an atom of Si moves 2.95 Å", "top, eV": 0.62}, {"from": "A", "to": "A", "in which": "the guest moves 2.86 Å", "top, eV": 0.8}, {"from": "A", "to": "A", "in which": "an atom of Si moves 2.9 Å", "top, eV": 0.43}]}, "run_times": ["r²SCAN relaxation of the perfect supercell, in our DFT code (192 atoms): 189 s on 16 vCPUs (AMD EPYC).", "r²SCAN single points at the full cutoff, on the fine mesh with a search for lower electronic states, and on the coarse mesh, in our DFT code, 2 runs (191 to 192 atoms): 1,131 to 1,144 s each on 32 vCPUs (AMD EPYC, Intel Xeon).", "single points in PBEsol, RPBE, optB86b-vdW, in our DFT code, 2 runs (191 to 192 atoms): 349 to 435 s each on 8 vCPUs (AMD EPYC, Intel Xeon).", "relaxations of a reference crystal or molecule in each functional, in our DFT code, 10 runs (2 to 12 atoms): 4 to 49 s each on 8 vCPUs (AMD EPYC).", "a search for forms and paths with the learned potential PET-OMat-S 1.0, which only proposes structures (191 atoms): 697 s on 8 vCPUs (AMD EPYC).", "a stretch of the search for the lowest path, which is many r²SCAN relaxations and elastic bands, in our DFT code (191 atoms): 157 s on one H100.", "r²SCAN single points at the full cutoff, on the fine mesh with a search for lower electronic states, and on the coarse mesh, in our DFT code, 5 runs (191 to 192 atoms): 51 to 177 s each on one H100.", "single points in PBEsol, RPBE, optB86b-vdW, in our DFT code, 2 runs (191 to 192 atoms): 17 to 84 s each on one H100.", "a search for single sites' forms with the learned potential PET-OMat-S 1.0, which only proposes structures, 2 runs (191 to 192 atoms): 71 to 1,335 s each on 4 vCPUs (AMD EPYC, Intel Xeon).", "r²SCAN relaxations of one site, in our DFT code, 2 runs (191 to 192 atoms): 210 to 231 s each on 8 vCPUs (AMD EPYC, AMD EPYC 9755)."]}